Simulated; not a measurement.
{"formula": "PdP4", "space_group": "P2_1/c", "property": "optical response and colour of a metal", "method": {"name": "r²SCAN", "program": "dft", "known_error": "In our tests on 21 metals, its reflectance near 633 nm missed the measured one by 4 percentage points in the median, but by 19 to 28 in copper, TiN and AuAl₂, and in an earlier test by 38 in VN."}, "notes": ["The spectrum is that of independent particles, without local fields or spin–orbit coupling. The free electrons' damping isn't calculated, but taken as 0.1 eV. The transitions between bands are smeared by 0.1 eV, and their lifetimes, which would smooth peaks and dips, are left out.", "A reflectance is a flat surface's at normal incidence, and the colour is that of its mirror reflection in daylight. They and ε are means over polarisations. The film is free-standing and has that mean ε, and the sunlight is AM1.5G. The sphere is far smaller than the wavelength, and a value for a range is a mean over photon energy. The dip is the lowest clear local minimum from 390 to 750 nm, and its place is only rough.", "The lowest plasmon is taken as the first energy at which ε₁ rises through zero with an ε₂ under 2, or under 5 if that zero is sharp. The strongest peak of energy loss can lie far higher. Over 8 eV ε₁ often grazes zero, so the plasmon can be many eV wide, and another zero could have counted. Its energy hasn't been tested against measurement."], "values": {"unscreened_plasma_energy_of_free_electrons_eV": 3.84, "least_unscreened_plasma_energy_over_polarisations_eV": 3.08, "polarisation_of_plasmon_and_onset": "in the direction in which the crystal conducts best", "lowest_plasmon_eV": 19.81, "interband_onset_eV": null, "reflectance_percent": {"450 nm": 41, "550 nm": 36, "633 nm": 34, "650 nm": 34}, "permittivity_at_633_nm": {"ε1": 6.2, "ε2": 7.8}, "dip_in_reflectance": {"wavelength_nm": 610, "reflectance_percent": 33}, "interband_ε2": {"0.5 eV": 31, "0.75 eV": 23, "1 eV": 19, "1.25 eV": 14, "1.5 eV": 9.9, "2 eV": 7.5, "3 eV": 14, "5 eV": 12}, "colour_CIELAB": {"L*": 66, "a*": -1, "b*": -6, "C*": 6}, "sunlight_absorbed_by_an_opaque_piece_percent": 54, "daylight_through_a_10_nm_film_percent": 42, "width_of_hyperbolic_range_eV": 0.0, "absorption_of_a_small_sphere_in_water_um2_per_um3": {"400 to 700 nm": 12, "700 to 1350 nm": 9.3}, "mean_interband_ε2_from_800_to_2500_nm": 19}, "structure": {"cell": {"a": 4.994, "b": 4.921, "c": 7.009, "beta": 99.54}, "sites": [["Pd", "2a", 0, 0, 0], ["P", "4e", 0.2297, 0.1938, 0.7505], ["P", "4e", 0.3901, 0.6367, 0.0864]], "relaxed_in": "r²SCAN", "starting_structure": "a calculated one, made by putting other elements into a structure from the Materials Project or the Crystallography Open Database and relaxing it with the learned potential PET-OMat"}, "ground_state": {"method": "r²SCAN", "program": "dft", "energy_above_hull_meV_per_atom": 58, "magnetic_order": "none"}, "notes_on_the_results": {"notes": ["The free electrons' plasma energy is 3.84 eV (4.3 along b, 4.0 nearly perpendicular to the bc plane and 3.1 at 6° from c). The plasmon is given for light polarised in the direction in which the crystal conducts best. That polarisation's ε₁ first rises through zero at 1.58 eV, but with an ε₂ of 10 that is too damped to count as a plasmon. The lowest zero that is sharp, or has little loss, is the plasmon at 19.81 eV.", "Up to 8 eV, the mean ε₂ of the transitions between bands has a local peak of 14 at 3.1 eV. For light polarised in the direction in which the crystal conducts best, the ε₂ of the transitions between bands is already over 1 at 0.3 eV, the lowest energy that is looked at, so no onset is given. A clear window, in which it stays under 1 just above the plasmon, is looked for only where the plasmon lies under 5 eV.", "At 633 nm, depending on the polarisation, the reflectance runs from 32 to 35%, a contrast of 3 points.", "Between 0.5 and 5 eV, a small sphere of it in water absorbs with its most prominent peak at 1.63 eV, where its cross-section for each volume is 13 μm² per μm³ and ε is −0.48 + 11i for the polarisation that absorbs most. By 5 eV that cross-section has risen further, to 32. The sphere's plasmon needs ε₁ near −3.5 and a small ε₂.", "From 0.88 eV to 1.68 eV, ε₁ is negative for one polarisation and positive for another, and that is the widest of several such stretches. But to count as hyperbolic it has to be larger in size than ε₂ in both, and no such range is 0.05 eV wide. Within that stretch it comes nearest at 1.35 eV, where ε is −5.9 + 15i perpendicular to the bc plane and 4.5 + 11i along c."]}, "run_times": {"this_property": ["r²SCAN single point with independent-particle optics (10 atoms, 350 k-points, 175-point k-mesh for the optics, 101 bands, k·p interpolation between the k-points): 70 s on 4 vCPUs (AMD EPYC)."]}}